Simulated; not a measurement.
{"formula": "TmCrTeO6", "space_group": "P-31c", "property": "lattice thermal conductivity", "of": {"temperature_K": 300}, "method": {"name": "the phonons' Boltzmann equation with three-phonon, four-phonon and isotope scattering but none by spins, and wave-like tunnelling between branches, on forces from r²SCAN+U", "program": "Our DFT code, phono3py 4.13 and FourPhonon 1.3, with our own scripts for the force constants", "known_error": "In our test of r²SCAN near 300 K on 44 crystals that are bonded in three dimensions, it lay typically 13% above single crystals' measured values and 50% above polycrystals', and one in ten was off by a factor of 2. None of those was a metal or a magnet, or held hydrogen."}, "notes": ["The conductivity is a mean over directions, for the perfect lattice as it is at 0 K, whether or not that survives to this temperature.", "The force constants were fitted to the forces in 40 randomly displaced supercells, with Born charges found by perturbation theory in our DFT code with PBEsol+U, on the crystal as relaxed in that, with a U of 2.8 eV on Cr.", "The strongest bonds set the cubic forces' share, which says little of a loosely held atom.", "The carriers' medians are weighted by the heat that each mode carries, and that of the free path needn't be the product of the other two. These medians follow whichever modes still carry the heat, so more scattering can raise them.", "Branches are counted from the lowest at each wavevector.", "The phonons' mesh has 405 wavevectors, and a listed mode's share of the heat is that of all its equivalent wavevectors together. The modes nearest Γ also stand for the longer waves that the mesh misses, so their shares, and those of the lowest frequencies, depend on the mesh.", "Tunnelling between branches is in the conductivity, and is left out of the shares of the heat and of the medians.", "The crystal is taken as perfectly ordered, and any mixing of its elements on one kind of site, as in a solid solution, would usually lower the conductivity, and greatly if their masses differ widely.", "The 4f levels of Tm, which scatter phonons and hold heat in a real crystal, are left out.", "The heat capacity and the diffusivity too are the vibrations' alone.", "Wavevectors q are in the reciprocal axes of the conventional cell.", "Our tests of these vibrations against measurement had no crystal with a partly filled 4f shell in the core.", "The values leave out spin–orbit coupling.", "The remaining notes are on the crystal's structure and ground state.", "Tm is calculated as trivalent, with its 4f electrons held in the core, so their moment and levels are left out. Its PAW file is pslibrary's, regenerated with an added f projector that was set by agreement with VASP.", "Tm's empty 4f level may really lie below the conduction band, and narrow the gap.", "In our tests on oxides, the gap in r²SCAN with a U missed measured ones by 0.5 eV on average, and was about as often too wide as too narrow.", "The ground state's values with spin–orbit coupling are our DFT code's without it, plus the changes that VASP finds in r²SCAN+U, since our DFT code can't add it with our PAW files that hold 4f electrons in the core.", "r²SCAN+U can choose the wrong magnetic order, or give one to a crystal that really has none."], "caution": "The crystal's structure or ground state is in some doubt; see the notes after the results.", "values": {"conductivity_W_per_m_K": 13, "conductivity_by_axis_W_per_m_K": {"a": 14, "b": 14, "c": 12}, "isotopically_pure_conductivity_W_per_m_K": 13, "conductivity_in_100_nm_grains_W_per_m_K": 7.6, "conductivity_by_axis_within_one_100_nm_grain_W_per_m_K": {"a": 8.0, "b": 8.0, "c": 6.7}, "frequency_below_which_heat_is_carried_in_100_nm_grains_cm-1": {"50%": 92, "90%": 305}, "percent_of_heat_by_the_lowest_three_branches_in_100_nm_grains": 51, "lattice_thermal_diffusivity_mm2_per_s": 5.2, "isochoric_heat_capacity_MJ_per_m3_K": 2.52, "heat_carriers": {"median_free_path_nm": 66, "median_speed_km_per_s": 3.0, "median_lifetime_ps": 20, "percent_of_heat_capacity_that_carries_half_the_heat": 1.2}, "frequency_below_which_heat_is_carried_cm-1": {"50%": 70, "90%": 203}, "percent_of_heat_by_frequency_cm-1": {"0 to 50": 21, "50 to 100": 52, "100 to 150": 13, "150 to 200": 4, "200 to 250": 2, "250 to 300": 2, "300 to 350": 3, "over 350": 3}, "percent_of_heat_by_branch": {"1": 24, "2": 18, "3": 25, "4": 6, "5": 6, "6": 2, "7 to 54": 19}, "modes_that_carry_the_most_heat": [{"branch": 3, "at": "q = (1/9, 0, 0)", "equivalent_wavevectors": 6, "frequency_cm-1": 56, "speed_km_per_s": 6.4, "lifetime_ps": 45, "percent_of_heat": 7.7}, {"branch": 1, "at": "q = (1/9, 0, 1/5)", "equivalent_wavevectors": 12, "frequency_cm-1": 35, "speed_km_per_s": 3.1, "lifetime_ps": 83, "percent_of_heat": 5.6}, {"branch": 3, "at": "q = (1/9, 0, 1/5)", "equivalent_wavevectors": 12, "frequency_cm-1": 70, "speed_km_per_s": 6.0, "lifetime_ps": 22, "percent_of_heat": 5.5}, {"branch": 3, "at": "q = (0, 0, 1/5)", "equivalent_wavevectors": 2, "frequency_cm-1": 38, "speed_km_per_s": 5.4, "lifetime_ps": 100, "percent_of_heat": 3.8}, {"branch": 2, "at": "q = (1/9, 0, 1/5)", "equivalent_wavevectors": 12, "frequency_cm-1": 39, "speed_km_per_s": 3.7, "lifetime_ps": 34, "percent_of_heat": 3.2}, {"branch": 1, "at": "q = (1/9, 0, 0)", "equivalent_wavevectors": 6, "frequency_cm-1": 27, "speed_km_per_s": 3.1, "lifetime_ps": 74, "percent_of_heat": 3.0}, {"branch": 1, "at": "q = (1/9, 0, 2/5)", "equivalent_wavevectors": 12, "frequency_cm-1": 50, "speed_km_per_s": 2.8, "lifetime_ps": 52, "percent_of_heat": 2.2}, {"branch": 5, "at": "q = (1/9, 0, 2/5)", "equivalent_wavevectors": 12, "frequency_cm-1": 94, "speed_km_per_s": 5.1, "lifetime_ps": 13, "percent_of_heat": 1.9}], "heat_capacity_weighted_anharmonic_linewidth_percent_of_frequency": 0.74, "cubic_forces_at_classical_thermal_displacements_percent_of_harmonic": 13, "four_phonon_percent_of_heat_carrying_phonons_scattering": 4, "tunnelling_percent_of_conductivity": 2}, "structure": {"cell": {"a": 5.102, "c": 9.535}, "sites": [["Tm", "2b", 0, 0, 0], ["Cr", "2c", "1/3", "2/3", 0.25], ["Te", "2d", "2/3", "1/3", 0.25], ["O", "12i", 0.009, 0.3621, 0.6384]], "relaxed_in": "r²SCAN+U (U = 1 eV on Cr)", "starting_structure": "a calculated one from the Materials Project"}, "ground_state": {"method": "r²SCAN+U", "program": "our DFT code", "energy_above_hull_meV_per_atom": 0, "magnetic_order_without_4f_moments": "antiferromagnetic"}, "notes_on_the_results": {"notes": ["The forces are those of the antiferromagnetic state that was calculated, at 0 K. Its spins then have less symmetry than the crystal, so the fit averages the force constants over their domains, and misses the harmonic forces by 0.9%. Heat that the spins carry is left out, and so is their scattering of phonons. That scattering would lower the lattice's part, above all where the spins are disordered. In our test at 300 K, MnF₂, MnO and MnTe, and NiO and Fe₂O₃ with a U, came out at 0.7 to 1.4 times their measured conductivities, but Cr₂O₃ at 3.4 times.", "The conductivity would be 4% higher without four-phonon scattering, and unchanged in the relaxation-time approximation.", "Our own correction for the longest sound waves, which phono3py's mesh samples poorly, gives 13% of the conductivity.", "The grains' walls are taken to scatter every phonon. The conductivity in grains includes 0.29 W/(m K) of tunnelling, which was calculated again with the walls' scattering added to the modes' widths. The values by axis within one grain include tunnelling.", "By the fitted force constants, the lowest optical mode at Γ is 109 cm⁻¹, moving the atoms mostly perpendicular to c, with 98% of its kinetic energy on Tm; and the lowest mode of the waves that double the cell, at M, is 61 cm⁻¹, moving the atoms mostly perpendicular to c, with 66% of its kinetic energy on Tm and 20% on Te. A mode can be low because its atoms are heavy, so these shares needn't show which atom is held most loosely.", "A separate calculation of its harmonic spectrum, by frozen waves, found no imaginary mode at its own wavevectors.", "The remaining notes are on the crystal's structure and ground state.", "Learned potentials relaxed some other structures of this formula and put them higher, and DFT didn't calculate them, so one may still be lower."]}, "run_times": {"this_property": ["Drawing of randomly displaced supercells: 3 s on 4 vCPUs (AMD EPYC).", "Our DFT code, r²SCAN+U single point, 44 runs (spin-polarised): from 27 s (108 atoms, 4 k-points) to 2.0 min (180 atoms, 4 k-points) on 16 vCPUs (AMD EPYC), summing to 45 min.", "Our DFT code, PBEsol+U single point (36 atoms, 24 k-points, spin-polarised): 53 s on 4 vCPUs (AMD EPYC).", "Our DFT code, PBEsol+U single point (36 atoms, 90 k-points, spin-polarised): 73 s on 16 vCPUs (AMD EPYC).", "Our DFT code, PBEsol+U relaxation (36 atoms, 24 k-points, spin-polarised, 5 steps): 2.0 min on 16 vCPUs (AMD EPYC).", "Our DFT code, PBEsol+U single point with band energies, 2 runs (36 atoms, 90 k-points, spin-polarised): 44 s (bands at 10 k-points) and 67 s (bands at 47 k-points) on 16 vCPUs (AMD EPYC).", "Our DFT code, PBEsol+U DFPT permittivity and Born charges with their ground state (36 atoms, 45 k-points, 96-point k-mesh for the field's response in a reduced basis, spin-polarised): 13 min on 16 vCPUs (AMD EPYC).", "phono3py and FourPhonon, phonon Boltzmann transport with three-phonon scattering and randomly sampled four-phonon processes, after a fit of force constants to given forces (18 atoms, 405 three-phonon q-points): 3.7 min on 16 vCPUs (AMD EPYC).", "Together these used 18 vCPU-hours."]}}